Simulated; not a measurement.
{"formula": "Sr2(SO3)(SO4)", "space_group": "Cm", "property": "elastic stiffness", "method": {"name": "r²SCAN, from the stresses under strains of about 1% with the atoms relaxed, at 0 K", "program": "dft", "known_error": "In our tests of r²SCAN on semiconductors and insulators without moments, the bulk modulus was typically 6% from the measured one (167 crystals), and the shear modulus 4%, mostly too high (57)."}, "notes": ["The constants are the independent ones, in Voigt's notation, with x along a and y in the plane of a and b.", "The first three moduli are a polycrystal's, as Hill's means of Reuss's and Voigt's bounds, and they give the sound speeds and the Debye temperature. The hydrostatic bulk modulus is a single crystal's, in the limit of zero pressure. The minimum conductivity is Cahill's estimate of what vibrations alone would carry in the same solid fully disordered, at high temperature, and isn't the crystal's.", "An elastically stable crystal can still have unstable vibrations.", "The remaining notes are on the crystal's structure and ground state.", "The gap in r²SCAN is typically 20 to 30% too narrow, by our tests."], "caution": "Some of these results are doubtful; see the notes after them.", "structure": {"cell": {"a": 8.354, "b": 8.654, "c": 4.893, "beta": 111.24}, "sites": [["Sr", "4b", 0, 0.2286, 0], ["S", "2a", 0.2499, 0, 0.6167], ["S", "2a", 0.7433, 0, 0.3843], ["O", "2a", 0.1758, 0, 0.2929], ["O", "2a", 0.4406, 0, 0.7246], ["O", "2a", 0.8534, 0, 0.7093], ["O", "4b", 0.1959, 0.1425, 0.728], ["O", "4b", 0.3, 0.3567, 0.2588]], "relaxed_in": "r²SCAN", "starting_structure": "a calculated one from the Alexandria database"}, "values": {"bulk_modulus_GPa": 37.8, "shear_modulus_GPa": 18.0, "young_modulus_GPa": 46.5, "poisson_ratio": 0.29, "elastically_stable": true, "elastic_constants_GPa": {"C11": 60.1, "C12": 18.9, "C13": 18.3, "C22": 87.2, "C23": 32.2, "C33": 70.1, "C44": 38.4, "C55": 29.7, "C66": 7.6, "C15": 3.8, "C25": 14.1, "C35": 8.4, "C46": 12.4}, "density_g_per_cm3": 3.54, "hydrostatic_bulk_modulus_GPa": 35.9, "bulk_modulus_bounds_GPa": [35.9, 39.6], "shear_modulus_bounds_GPa": [10.9, 25.0], "universal_anisotropy_index": 6.6, "bulk_over_shear_modulus": 2.1, "young_moduli_along_x_y_z_GPa": [53.8, 67.0, 55.6], "linear_compressibilities_along_x_y_z_per_TPa": [12.3, 6.71, 8.84], "longitudinal_sound_speed_km_per_s": 4.18, "transverse_sound_speed_km_per_s": 2.25, "mean_sound_speed_km_per_s": 2.51, "debye_temperature_K": 304, "minimum_lattice_thermal_conductivity_W_per_m_K": 0.79}, "ground_state": {"method": "r²SCAN", "program": "dft", "energy_above_hull_meV_per_atom": 89, "magnetic_order": "none"}, "notes_on_the_results": {"notes": ["The crystal is so anisotropic that its polycrystal's shear modulus, and what follows from that, is only a rough guide."]}, "run_times": {"this_property": ["r²SCAN relaxation in a fixed cell for the elastic constants, 9 runs (11 atoms, 120 k-points): from 7 s (2 steps) to 25 s (7 steps) on 16 vCPUs (AMD EPYC), summing to 2.6 min."]}}